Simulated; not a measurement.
{"formula": "KMgF3", "space_group": "Pm-3m", "property": "relaxed structure and ground state", "method": {"name": "BEEF-vdW", "program": "VASP 6.6.1", "in_general": "The crystal is relaxed with density functional theory in VASP, a plane-wave PAW code, using BEEF-vdW, a nonlocal van der Waals functional that was trained on molecules, solids and surfaces, with spin. DFT starts from a learned potential's guess (PET-MAD or PET-OMat) where that lies near the starting structure, and from the starting structure too where the guess goes far. A few collinear magnetic orders are tried wherever a moment survives, and the relaxation keeps the starting symmetry unless such an order lowers it. All this is at 0 K, for perfectly ordered crystals, without zero-point energy, spin–orbit coupling or a Hubbard U. VASP gives the energies, forces and stresses, and our own optimiser moves the atoms and the cell, with the stress corrected for the finite cutoff."}, "values": {"volume_Å3_per_atom": 13.77, "density_g_per_cm3": 2.9, "formation_energy_eV_per_atom": -3.432, "band_gap_eV": 7.16, "least_direct_gap_eV": 7.47, "magnetic_order": "none"}, "structure": {"cell": {"a": 4.098}, "sites": [["K", "1a", 0, 0, 0], ["Mg", "1b", 0.5, 0.5, 0.5], ["F", "3c", 0, 0.5, 0.5]], "relaxed_in": "BEEF-vdW", "starting_structure": "a measured one from the Crystallography Open Database", "before_relaxation": {"space_group": "Pm-3m", "cell": {"a": 3.99}, "sites": [["K", "1a", 0, 0, 0], ["Mg", "1b", 0.5, 0.5, 0.5], ["F", "3c", 0, 0.5, 0.5]]}}, "measured": ["Measured at an unlisted temperature: a = 3.990 Å (Chakhmouradian et al., Physics and Chemistry of Minerals, 2001; COD 9006966). The relaxed volume is 8.3% larger."], "notes_on_the_results": {"notes": ["Relaxed KMgF₃: space group Pm-3m, 5 atoms in the primitive cell, 13.77 Å³ per atom, 2.90 g/cm³", "Neighbours: K has 12 F at 2.90 Å [KF₁₂ cuboctahedron]. Mg has 6 F at 2.05 Å [MgF₆ octahedron]. F has 2 Mg at 2.05 Å (180° apart) and 4 K at 2.90 Å. The shortest K–Mg distance is 3.55 Å.", "Formation energy: −3.432 eV per atom, from bcc K (space group Im-3m), hcp Mg (space group P6_3/mmc) and F₂ molecules.", "Magnetism: no moments survive from a start with parallel spins.", "Band gap (BEEF-vdW): 7.16 eV, indirect, from R to Γ. The least direct gap is 7.47 eV, at Γ."]}, "run_times": {"this_calculation": ["VASP, BEEF-vdW single point, 2 runs (5 atoms): 17 s (5×5×5 k-mesh, spin-polarised, light settings) and 20 s (250 k-points) on 16 vCPUs (AMD EPYC).", "The learned potential PET-OMat, finite-difference Hessian to precondition DFT's relaxation (5 atoms): 11 s on 4 vCPUs (Intel Xeon).", "VASP, BEEF-vdW relaxation (5 atoms, 5×5×5 k-mesh, 3 steps): 32 s on 16 vCPUs (AMD EPYC).", "VASP, BEEF-vdW single point with band energies (5 atoms, 128 k-points, bands at 52 k-points): 33 s on 16 vCPUs (AMD EPYC).", "Together these used 28 vCPU-minutes."]}}